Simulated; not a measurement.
{"subject": "rutile GeO₂ with Ti on 6.25% of the Ge sites (2.2×10²¹ cm⁻³)", "series": ["Dopants on 6.25% of the Ge sites of rutile GeO₂ (2.2×10²¹ cm⁻³)", "Ti on Ge in rutile GeO₂"], "host": {"name": "rutile GeO₂", "space_group": "P4_2/mnm", "conventional_vectors_ang": {"a": [4.412, 0.0, 0.0], "b": [0.0, 4.412, 0.0], "c": [0.0, 0.0, 2.87]}, "about": "Its lattice was relaxed beforehand in our DFT code, with r²SCAN.", "conduction_edge_at": "Γ", "valence_edge_at": "Γ"}, "cell": {"about": "One neutral dopant in a periodic cell with the undoped lattice, so the dopants form an ordered array, all of them substitutional, with no pairs, clusters or compensating defects. It doesn't show whether so much can be dissolved, or how much of it would be active in a real sample. In particular, one neutral dopant can't form a negative DX centre by taking another's electron.", "formula": "Ge15O32Ti", "nearest_dopants_apart_ang": 8.5, "vectors_ang": [[4.412, 4.412, 5.74], [-4.412, 4.412, -5.74], [-4.412, 4.412, 5.74]]}, "structure": {"method": "r²SCAN in VASP 6.6.1 (our patched build), on a k-mesh of 3×3×3, through Γ, with our own optimiser. PBEsol first relaxed 6 starts with no symmetry in a cell of 72 atoms: the dopant on its site, with its neighbours moved out or in, with a bond broken in either of two ways, and shaken. r²SCAN then relaxed the lowest few there, each with the symmetry that it nearly had, and the best once more with no symmetry and a bond stretched. The lowest, and up to three others that might be lower at this concentration, were then relaxed in this cell. A form with less symmetry is taken only if it's lower by about 0.03 eV. In r²SCAN, a dopant whose valence differs from the replaced atom's began with a moment, and unless one is given lost it, or was lower without it. A hybrid's own relaxation, which wasn't run, might trap a carrier that this leaves free.", "site": "Ge site, beside 6 O", "point_group": "mmm", "keeps_the_site's_symmetry": true, "dopant's_move_ang": 0.0, "bonds_ang": ["O 1.925", "O 1.925", "O 1.925", "O 1.925", "O 1.954", "O 1.954"], "the_replaced_atom's_bonds_ang": ["O 1.878", "O 1.878", "O 1.878", "O 1.878", "O 1.908", "O 1.908"], "atoms_near_the_dopant_ang": ["Ti 0.000 0.000 0.000", "O -0.873 0.873 1.478", "O 0.873 -0.873 1.478", "O -0.873 0.873 -1.478", "O 0.873 -0.873 -1.478", "O 1.382 1.382 0.000", "O -1.382 -1.382 0.000", "Ge 0.000 0.000 -2.884", "Ge 0.000 0.000 2.884", "O -3.056 1.345 0.000", "O -1.345 3.056 0.000", "O 1.345 -3.056 0.000", "O 3.056 -1.345 0.000", "O 1.349 1.349 -2.863", "O -1.349 -1.349 2.863", "O 1.349 1.349 2.863", "O -1.349 -1.349 -2.863", "Ge -2.212 2.212 1.441", "Ge -2.212 2.212 -1.441", "Ge 2.212 -2.212 1.441", "Ge 2.212 -2.212 -1.441", "Ge 2.222 2.222 1.435", "Ge 2.222 2.222 -1.435", "Ge -2.222 -2.222 1.435", "Ge -2.222 -2.222 -1.435", "O 0.862 3.558 1.434", "O 3.558 0.862 1.434", "O 0.862 3.558 -1.434", "O 3.558 0.862 -1.434", "O -3.558 -0.862 1.434", "O -0.862 -3.558 1.434", "O -3.558 -0.862 -1.434", "O -0.862 -3.558 -1.434"]}, "lattice_strain": {"method": "r²SCAN in VASP 6.6.1 (our patched build): the doped cell's stress, less the undoped cell's and corrected for the plane waves' cutoff and the forces left on its atoms, over the host's stiffness. This is the strain that would free the cell, to first order, averaged over the dopant's orientations. It includes the free carriers' own effect. The bands below are at the undoped lattice, and the gap's further change is the undoped host's under this strain, in r²SCAN.", "known_error": "Against measured lattices, for 17 dopants in Si, Ge, diamond, GaAs, GaSb and two oxides, the median error in the strain over the dopants' density was 0.25 Å³, or 9%, with every sign right, which passed our check. In those oxides, Nb's in SrTiO₃ was 1% too large, and Sn's in In₂O₃ 37% too small. It has no layered host.", "mean_linear_strain_percent": 0.272, "by_axis_percent": {"across c": 0.283, "along c": 0.25}, "linear_strain_over_the_dopants'_density_ang3": 1.21, "gap's_further_change_eV": -0.11}, "bands": {"method": "Each method is a self-consistent run in VASP 6.6.1 (our patched build) on the structure above, with a Gaussian smearing of 0.08 eV and no spin–orbit coupling. Our own script unfolds its orbitals by projecting them on the host's Bloch states. A doped cell's band edge is where most of the weight of the host's edge state has gone, so the dopant's own states may lie in the gap beyond it. Where the dopant splits degenerate states, an edge or valley is the mean of those that fold onto one k-point of the cell. Changes are from the same cell with no dopant, and an edge's own shift is against the mean potential at the cores of the host's atoms beyond the dopant's neighbours. A share on an atom is that of the weight within all the atoms' spheres. Carriers count as free where over half of their orbital (or 35%, if that gives a whole number of them) lies on the host's few states nearest the edge, or nearly all on its nearest dozen, and the edge itself holds some. Two filled orbitals that share one such state evenly count as one. The plane waves reach 430 eV, with the PAW files Ge_d_GW, O_GW and Ti_sv. The array folds host states near the conduction edge onto each other, and the dopant's self-consistent potential mixes them. The scattering potential is the root-mean-square matrix element between those that first become nearly level, about 1.89 eV from the edge and 0.90 Å⁻¹ apart, times the cell's volume. Where a second band is nearly level at the same wavevector, the mean includes the element with it too, which may be zero by symmetry. In the Born approximation the rate of scattering between them goes as its square. It isn't a mobility, and says nothing of scattering between other states. It's left out where the dopant mixes them strongly with further levels. Levels are from the doped cell's valence edge, and their ranges are over the k-points that were run. The dopant's own are the states with over a quarter of their weight on it, within the energies that were looked at.", "known_error": "For 11 isovalent dopants in tetrahedral hosts and In₂O₃, HSE06's change of gap, with the lattice free, always had the measured sign, and a median error of 0.02 eV, or 18% (15 to 34% in the meta-GGAs). It missed our check on the differences between one host's dopants. In our tests on F in ZnO and Al in Si, a cutoff of 620 eV with finer grids moved the meta-GGAs' change of gap, Fermi level and mass by at most 1%. For Al in 54 atoms of Si, a finer k-mesh moved HSE06's by 3%, 1% and under 1%. The array's shape matters. For 147 dopants in two shapes of cell, scaled to one concentration, r²SCAN's change of gap differed by a median of 0.012 eV (28% of it), and for one in ten by over 0.04 eV, or more than its own size.", "HSE06, a screened hybrid": {"k_mesh": "2×2×2, shifted off Γ", "spin": "It was run without spin.", "outcome": "It gives no free carriers.", "undoped_gap_eV": 3.719, "gap_change_eV": 0.258, "conduction_edge": {"shift_eV": 0.261, "weight_kept_percent": 65, "on_the_dopant_percent": 23.0, "split_between": [{"shift_eV": 0.261, "weight_percent": 65}, {"shift_eV": 0.334, "weight_percent": 26}]}, "valence_edge": {"shift_eV": 0.003, "weight_kept_percent": 100, "on_the_dopant_percent": 0.1}, "gap_between_the_cell's_filled_and_empty_bands_at_the_k_points_run_eV": 3.977, "conduction_band_at_the_level_that_one_electron_for_each_dopant_would_reach": {"slope_over_the_undoped_band's": 1.0, "with_only_the_seven_nearest_put_down_to_the_array": 0.97, "with_the_array's_own_slowing": 0.92, "weight_kept_percent": 89, "on_the_dopant_percent": 2.4, "mostly_in_its_shell": "d", "on_the_replaced_atom_when_undoped_percent": 3.4}, "scattering_potential_for_electrons_eV_ang3": 43.0, "dopant's_own_levels": [{"shell": "d", "lies": "in the conduction band", "mean_eV": 4.12, "range_eV": [4.11, 4.14], "filled_percent": 0, "on_the_dopant_percent": 84}, {"shell": "d", "lies": "in the conduction band", "mean_eV": 4.72, "range_eV": [4.6, 4.83], "filled_percent": 0, "on_the_dopant_percent": 84}, {"shell": "d", "lies": "in the conduction band", "mean_eV": 7.22, "filled_percent": 0, "on_the_dopant_percent": 40}], "energies_looked_at_eV": [-1.2, 7.5]}, "r²SCAN, a meta-GGA": {"k_mesh": "6×6×6, shifted off Γ", "spin": "It was run without spin.", "outcome": "It gives no free carriers.", "undoped_gap_eV": 2.453, "gap_change_eV": 0.298, "conduction_edge": {"shift_eV": 0.292, "weight_kept_percent": 84, "on_the_dopant_percent": 6.0}, "valence_edge": {"shift_eV": -0.006, "weight_kept_percent": 100, "on_the_dopant_percent": 0.1}, "gap_between_the_cell's_filled_and_empty_bands_at_the_k_points_run_eV": 2.614, "conduction_band_at_the_level_that_one_electron_for_each_dopant_would_reach": {"slope_over_the_undoped_band's": 1.0, "with_only_the_seven_nearest_put_down_to_the_array": 0.97, "with_the_array's_own_slowing": 0.92, "weight_kept_percent": 90, "on_the_dopant_percent": 2.2, "mostly_in_its_shell": "d", "on_the_replaced_atom_when_undoped_percent": 3.3}, "scattering_potential_for_electrons_eV_ang3": 40.0, "dopant's_own_levels": [{"shell": "d", "lies": "in the gap", "mean_eV": 2.71, "range_eV": [2.63, 2.77], "filled_percent": 0, "on_the_dopant_percent": 85}, {"shell": "d", "lies": "in the conduction band", "mean_eV": 3.37, "range_eV": [3.22, 3.5], "filled_percent": 0, "on_the_dopant_percent": 81}, {"shell": "d", "lies": "in the conduction band", "mean_eV": 5.91, "range_eV": [5.21, 6.88], "filled_percent": 0, "on_the_dopant_percent": 36}], "energies_looked_at_eV": [-1.2, 6.3], "notes": ["The cell's own gap is narrower than that between these edges, since other states lie between them."]}, "TASK, a meta-GGA made for band gaps": {"k_mesh": "6×6×6, shifted off Γ", "spin": "It was run without spin.", "outcome": "It gives no free carriers.", "undoped_gap_eV": 3.378, "gap_change_eV": 0.279, "conduction_edge": {"shift_eV": 0.266, "weight_kept_percent": 91, "on_the_dopant_percent": 1.0}, "valence_edge": {"shift_eV": -0.013, "weight_kept_percent": 100, "on_the_dopant_percent": 0.1}, "gap_between_the_cell's_filled_and_empty_bands_at_the_k_points_run_eV": 3.089, "conduction_band_at_the_level_that_one_electron_for_each_dopant_would_reach": {"slope_over_the_undoped_band's": 0.98, "with_only_the_seven_nearest_put_down_to_the_array": 0.95, "with_the_array's_own_slowing": 0.91, "weight_kept_percent": 88, "on_the_dopant_percent": 3.1, "mostly_in_its_shell": "d", "on_the_replaced_atom_when_undoped_percent": 3.5}, "scattering_potential_for_electrons_eV_ang3": 38.0, "impurity_bands_in_the_gap": [{"mean_eV": 3.16, "range_eV": [3.09, 3.21], "filled_percent": 0, "on_the_dopant_percent": 87, "on_its_neighbours_percent": 2, "can_hold_electrons": 2}], "dopant's_own_levels": [{"shell": "d", "lies": "in the gap", "mean_eV": 3.16, "range_eV": [3.1, 3.21], "filled_percent": 0, "on_the_dopant_percent": 87}, {"shell": "d", "lies": "in the conduction band", "mean_eV": 3.75, "range_eV": [3.59, 3.87], "filled_percent": 0, "on_the_dopant_percent": 86}, {"shell": "d", "lies": "in the conduction band", "mean_eV": 6.25, "range_eV": [5.72, 7.42], "filled_percent": 0, "on_the_dopant_percent": 46}], "energies_looked_at_eV": [-1.2, 7.2], "notes": ["The cell's own gap is narrower than that between these edges, since other states lie between them."]}, "LAK, a meta-GGA made for gaps and bonding": {"k_mesh": "6×6×6, shifted off Γ", "spin": "It was run without spin.", "outcome": "It gives no free carriers.", "undoped_gap_eV": 2.866, "gap_change_eV": 0.291, "conduction_edge": {"shift_eV": 0.285, "weight_kept_percent": 90, "on_the_dopant_percent": 1.9}, "valence_edge": {"shift_eV": -0.006, "weight_kept_percent": 100, "on_the_dopant_percent": 0.1}, "gap_between_the_cell's_filled_and_empty_bands_at_the_k_points_run_eV": 2.85, "conduction_band_at_the_level_that_one_electron_for_each_dopant_would_reach": {"slope_over_the_undoped_band's": 0.99, "with_only_the_seven_nearest_put_down_to_the_array": 0.96, "with_the_array's_own_slowing": 0.92, "weight_kept_percent": 89, "on_the_dopant_percent": 2.6, "mostly_in_its_shell": "d", "on_the_replaced_atom_when_undoped_percent": 3.4}, "scattering_potential_for_electrons_eV_ang3": 39.0, "impurity_bands_in_the_gap": [{"mean_eV": 2.93, "range_eV": [2.85, 2.98], "filled_percent": 0, "on_the_dopant_percent": 86, "on_its_neighbours_percent": 2, "can_hold_electrons": 2}], "dopant's_own_levels": [{"shell": "d", "lies": "in the gap", "mean_eV": 2.93, "range_eV": [2.86, 2.98], "filled_percent": 0, "on_the_dopant_percent": 86}, {"shell": "d", "lies": "in the conduction band", "mean_eV": 3.56, "range_eV": [3.43, 3.65], "filled_percent": 0, "on_the_dopant_percent": 85}, {"shell": "d", "lies": "in the conduction band", "mean_eV": 5.93, "range_eV": [5.36, 7.1], "filled_percent": 0, "on_the_dopant_percent": 43}], "energies_looked_at_eV": [-1.2, 6.7], "notes": ["The cell's own gap is narrower than that between these edges, since other states lie between them."]}}, "run_times": ["PBEsol relaxation of a doped cell in VASP, 6 runs (72 atoms): 233 to 542 s each on 8 vCPUs (AMD EPYC).", "r²SCAN relaxation of a doped cell in VASP, 2 runs (72 atoms): 1,001 to 4,173 s each on 32 vCPUs (AMD EPYC, Intel Xeon).", "r²SCAN relaxation of a doped cell in VASP (48 atoms): 584 s on 16 vCPUs (AMD EPYC).", "r²SCAN stress of the doped cell in VASP (48 atoms): 1,219 s on 32 vCPUs (Intel Xeon).", "r²SCAN stress of the undoped cell in VASP (48 atoms): 935 s on 32 vCPUs (AMD EPYC).", "r²SCAN bands of the doped cell in VASP (48 atoms): 855 s on 32 vCPUs (Intel Xeon).", "r²SCAN bands of the undoped cell in VASP (48 atoms): 653 s on 32 vCPUs (AMD EPYC).", "TASK bands of the doped cell in VASP (48 atoms): 1,789 s on 32 vCPUs (AMD EPYC).", "TASK bands of the undoped cell in VASP (48 atoms): 643 s on 32 vCPUs (AMD EPYC).", "LAK bands of the doped cell in VASP (48 atoms): 978 s on 32 vCPUs (AMD EPYC).", "LAK bands of the undoped cell in VASP (48 atoms): 522 s on 32 vCPUs (AMD EPYC).", "HSE06 bands of the doped cell in VASP (48 atoms): 1,943 s on 32 vCPUs (AMD EPYC).", "HSE06 bands of the undoped cell in VASP (48 atoms): 1,216 s on 32 vCPUs (AMD EPYC)."]}